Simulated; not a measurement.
{"formula": "CeRhAs", "space_group": "Cmcm", "property": "a calculation that gave no result", "of": "the elastic constants, and the bulk, shear and Young's moduli, in a hybrid", "method": {"name": "small strains in a hybrid, starting from the crystal as relaxed in B3LYP", "program": "dft", "in_general": "The crystal is strained slightly along each independent direction, in the hybrid that relaxed it and its own magnetic order. Each cell's atoms are relaxed on a coarse k-mesh, and r²SCAN's change of stress on a fine one corrects for that, except in a magnetic or correlated insulator, or where a strain nearly closes r²SCAN's gap. The moduli are Hill's means at 0 K. The DFT code relaxes the crystal and each strained cell's atoms, and gives the stresses. Our own scripts combine them and fit the constants."}, "notes": ["Its times may leave out other runs that it had begun."], "structure": {"cell": {"a": 4.254, "b": 7.522, "c": 8.391}, "sites": [["Ce", "4a", 0, 0, 0], ["Rh", "4c", 0, 0.3406, 0.25], ["As", "4c", 0, 0.6678, 0.25]], "relaxed_in": "B3LYP", "starting_structure": "a measured one from the Crystallography Open Database"}, "notes_on_the_results": {"notes": ["The electrons did not reach self-consistency."]}, "run_times": {"this_calculation": ["r²SCAN relaxation in a fixed cell for the elastic constants, 5 runs (24 atoms, 6×6×6 k-mesh, spin-polarised): from 57 min to 2.0 h (both of those: 4 steps) on 16 vCPUs, summing to 7.2 h.", "r²SCAN relaxation in a fixed cell for the elastic constants, with its SCF unconverged, 6 runs (24 atoms, 6×6×6 k-mesh, spin-polarised): from 20 min to 3.7 h (3 steps) on 16 vCPUs, summing to 11 h.", "Together these used 294 vCPU-hours."]}}